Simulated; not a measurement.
{"material": "amorphous Zr₀.₇Al₀.₃O₁.₅₉N₀.₁₈ on GaN", "family": "amorphous insulators on GaN and silicon carbide", "design": {"channel": "GaN", "host": "Zr", "guest": "Al", "share": 0.3, "nitrogen": 0.1}, "what": "one cell of amorphous Zr₀.₇Al₀.₃O₁.₅₉N₀.₁₈", "formula": "Al12Zr28N8O62", "method": "Quenched from the melt with the learned potential PET-MAD, which also gave the vibrations, and relaxed with its cell in r²SCAN (our DFT code). The gap with vibrations is from one snapshot, so its difference from the gap at rest is noisy. A gap is at Γ. It passes over one filled level for every 20 anions, and up to as many empty ones that are spread over fewer than ten atoms. The optical permittivity is from r²SCAN in VASP.", "check_against_measurements": {"summary": "Barriers for holes were compared with 18 photoemission values from three groups, mostly of simple oxides on GaN. A change of insulator within one group's values was 0.63 eV off, against 1.03 eV for predicting no change, but among the metal oxides alone it was hardly better than predicting no change. Barriers for electrons failed the same check (1.6 eV off, no better than no change), and oxynitrides, the interface's own dipole and the other properties are unchecked.", "properties": {"barrier for holes": {"bar": "missed, with an error in a change of 0.63 eV, where 0.5 was allowed and predicting no change gives 1.03", "least_change_taken_as_resolved": "0.65 eV"}}, "failed": {"barrier for electrons": "an error in a change of 1.63 eV, against a bar of 0.50 and 1.60 for predicting no change"}}, "known_limit": "Against 12 measured cases on GaN and SiC, ten of this method's conduction edges were within about 0.8 eV, as often high as low. MgO's was about 3 eV too low, and that of an oxide of Al and Ti 1.5 eV too high. So a change in the barrier for electrons between insulators was no better than predicting none.", "caveats": ["By our own rule, a cell is partly crystallised if its cations' strongest Bragg peak is over half a perfect crystal's. Glassy ones have 0.15 to 0.4 of it, and some lie between.", "The hybrid's gaps of these glasses can miss those of real films by about 2 eV either way. Silica's is 9.9 eV against a measured 8.9 (Afanas'ev and Stesmans, 2000), and MgO's barriers on GaN are 2.3 eV for holes and 0.1 for electrons, against a measured 1.2 and 2.8 (Supardan and colleagues, 2019)."], "quench_ps": 14.7, "partly_crystallised": false, "density_g_cm3": 4.914, "optical_permittivity_zz": 4.53, "gap_ev": {"r2scan": 3.501, "hse06": 4.436, "dielectric_dependent_pbe0": 4.943, "dielectric_dependent_pbe0_with_vibrations": 4.585}, "cations": {"Al": {"anions_around": 4.583, "median_bond_angstrom": 1.833}, "Zr": {"anions_around": 6.679, "median_bond_angstrom": 2.149}}, "largest_force_left_ev_angstrom": 0.029, "structure_from_learned_potential": {"lattice_angstrom": [[11.071, 0.0, 0.0], [0.0, 11.071, 0.0], [0.0, 0.0, 11.071]], "sites_fractional": [["Al", 0.2527, 0.1471, 0.5204], ["O", 0.412, 0.1371, 0.2218], ["O", 0.1242, 0.5772, 0.583], ["Zr", 0.7294, 0.6498, 0.9441], ["O", 0.6636, 0.2633, 0.1847], ["Zr", 0.0135, 0.8715, 0.2819], ["O", 0.4623, 0.84, 0.5165], ["O", 0.7191, 0.3373, 0.6149], ["Zr", 0.4777, 0.7478, 0.7969], ["O", 0.9081, 0.2315, 0.7803], ["O", 0.1072, 0.7526, 0.4099], ["O", 0.6858, 0.6333, 0.1254], ["O", 0.2807, 0.2567, 0.4111], ["Zr", 0.8642, 0.3807, 0.8893], ["O", 0.928, 0.5789, 0.3842], ["Zr", 0.7139, 0.6096, 0.6575], ["O", 0.112, 0.7999, 0.9538], ["Zr", 0.5366, 0.2702, 0.8737], ["O", 0.5118, 0.6374, 0.6494], ["O", 0.3311, 0.8357, 0.8699], ["Zr", 0.2194, 0.6742, 0.2315], ["O", 0.9909, 0.0424, 0.9218], ["O", 0.9143, 0.1819, 0.2246], ["Zr", 0.279, 0.8792, 0.0412], ["O", 0.8362, 0.7901, 0.252], ["Zr", 0.3608, 0.4851, 0.9897], ["N", 0.4226, 0.9139, 0.1547], ["Al", 0.8164, 0.3096, 0.2314], ["O", 0.3399, 0.7106, 0.3766], ["Zr", 0.2761, 0.8203, 0.5024], ["O", 0.2894, 0.7419, 0.6657], ["N", 0.747, 0.4629, 0.2814], ["Zr", 0.3113, 0.5285, 0.669], ["Zr", 0.0295, 0.1187, 0.0947], ["Zr", 0.3371, 0.4036, 0.3419], ["O", 0.5474, 0.7169, 0.9664], ["Al", 0.0754, 0.5916, 0.436], ["Al", 0.1376, 0.0526, 0.8556], ["O", 0.876, 0.5554, 0.6059], ["O", 0.7122, 0.7741, 0.5499], ["O", 0.5234, 0.3518, 0.3508], ["O", 0.0954, 0.0536, 0.2944], ["Al", 0.2995, 0.2719, 0.7518], ["N", 0.2166, 0.0572, 0.0105], ["O", 0.5326, 0.9113, 0.7267], ["Zr", 0.8604, 0.5891, 0.2072], ["Al", 0.0678, 0.3781, 0.1094], ["O", 0.3428, 0.145, 0.6526], ["O", 0.4903, 0.5839, 0.2668], ["O", 0.1618, 0.2546, 0.1504], ["Al", 0.5422, 0.0368, 0.1486], ["Al", 0.6173, 0.2069, 0.342], ["O", 0.6023, 0.7794, 0.3254], ["Zr", 0.0346, 0.2781, 0.6605], ["O", 0.3388, 0.6787, 0.0933], ["N", 0.8833, 0.5434, 0.0085], ["Zr", 0.4851, 0.0349, 0.5917], ["O", 0.0405, 0.6777, 0.1672], ["N", 0.4461, 0.3676, 0.7104], ["O", 0.9412, 0.7063, 0.786], ["O", 0.1574, 0.1879, 0.7814], ["Zr", 0.5876, 0.4442, 0.1895], ["Zr", 0.8213, 0.4362, 0.4593], ["O", 0.6826, 0.7481, 0.7816], ["O", 0.0993, 0.1474, 0.5376], ["O", 0.6463, 0.5279, 0.5015], ["O", 0.1475, 0.6208, 0.8066], ["O", 0.5031, 0.1416, 0.0112], ["Zr", 0.715, 0.9077, 0.3992], ["Al", 0.1956, 0.7793, 0.8001], ["N", 0.3075, 0.0009, 0.4626], ["O", 0.6541, 0.9171, 0.1094], ["O", 0.5719, 0.1472, 0.7348], ["O", 0.3712, 0.3901, 0.1596], ["O", 0.8913, 0.9694, 0.3963], ["Zr", 0.5245, 0.7504, 0.153], ["O", 0.3952, 0.4998, 0.4975], ["Al", 0.0137, 0.5833, 0.7015], ["Al", 0.6863, 0.8809, 0.6762], ["O", 0.1839, 0.5199, 0.3358], ["Zr", 0.5151, 0.6698, 0.4494], ["N", 0.3374, 0.3147, 0.9164], ["Zr", 0.2835, 0.0188, 0.2809], ["O", 0.8009, 0.9654, 0.7541], ["O", 0.3772, 0.5827, 0.837], ["O", 0.9925, 0.4412, 0.7751], ["O", 0.7762, 0.2539, 0.3874], ["Zr", 0.0455, 0.6285, 0.9722], ["O", 0.1152, 0.9189, 0.7592], ["O", 0.6715, 0.9992, 0.5574], ["Zr", 0.5437, 0.3609, 0.5579], ["O", 0.542, 0.1843, 0.4916], ["O", 0.9521, 0.4128, 0.2099], ["O", 0.9384, 0.959, 0.1341], ["N", 0.1933, 0.8605, 0.2128], ["Zr", 0.7561, 0.1656, 0.6995], ["O", 0.9763, 0.3419, 0.4909], ["O", 0.5426, 0.4401, 0.0016], ["Al", 0.8041, 0.8765, 0.1168], ["O", 0.8806, 0.1408, 0.5767], ["O", 0.1594, 0.4971, 0.0454], ["Zr", 0.9357, 0.8839, 0.8418], ["O", 0.7149, 0.2734, 0.8769], ["O", 0.6258, 0.047, 0.3033], ["O", 0.7312, 0.5168, 0.8184], ["Zr", 0.3276, 0.206, 0.0673], ["O", 0.9772, 0.2866, 0.0094], ["O", 0.8404, 0.8001, 0.9818], ["Zr", 0.9537, 0.1513, 0.4131], ["O", 0.2089, 0.3744, 0.6661]]}, "structure_after_r2scan": {"lattice_angstrom": [[11.024, -0.013, -0.166], [-0.013, 10.863, -0.104], [-0.166, -0.104, 11.239]], "sites_fractional": [["Al", 0.2494, 0.1444, 0.519], ["O", 0.4227, 0.1463, 0.2206], ["O", 0.1219, 0.58, 0.5826], ["Zr", 0.7239, 0.6463, 0.9453], ["O", 0.66, 0.258, 0.1842], ["Zr", 0.0187, 0.8724, 0.2808], ["O", 0.4631, 0.8393, 0.5187], ["O", 0.7172, 0.3416, 0.6177], ["Zr", 0.4747, 0.7501, 0.7959], ["O", 0.9091, 0.224, 0.7823], ["O", 0.1111, 0.7514, 0.4068], ["O", 0.6863, 0.6341, 0.1247], ["O", 0.2791, 0.2423, 0.4024], ["Zr", 0.8667, 0.3765, 0.89], ["O", 0.9283, 0.581, 0.3849], ["Zr", 0.7087, 0.5995, 0.6615], ["O", 0.1128, 0.8017, 0.9583], ["Zr", 0.5384, 0.2723, 0.8723], ["O", 0.5064, 0.6329, 0.6486], ["O", 0.3308, 0.8396, 0.8738], ["Zr", 0.222, 0.6718, 0.2296], ["O", 0.9882, 0.0433, 0.9281], ["O", 0.9141, 0.1824, 0.2259], ["Zr", 0.28, 0.8807, 0.0431], ["O", 0.837, 0.7919, 0.2506], ["Zr", 0.3608, 0.4919, 0.9864], ["N", 0.4258, 0.9193, 0.1564], ["Al", 0.8144, 0.309, 0.2318], ["O", 0.3404, 0.7034, 0.3799], ["Zr", 0.2762, 0.8171, 0.5025], ["O", 0.2892, 0.7472, 0.6688], ["N", 0.7462, 0.4641, 0.28], ["Zr", 0.3147, 0.5252, 0.6645], ["Zr", 0.0318, 0.1207, 0.0993], ["Zr", 0.3341, 0.3928, 0.3357], ["O", 0.5459, 0.7202, 0.9655], ["Al", 0.0784, 0.5886, 0.4341], ["Al", 0.1325, 0.0548, 0.8615], ["O", 0.873, 0.5586, 0.6066], ["O", 0.705, 0.7677, 0.5515], ["O", 0.5225, 0.3518, 0.349], ["O", 0.0987, 0.0578, 0.2925], ["Al", 0.2963, 0.2709, 0.7507], ["N", 0.2153, 0.0608, 0.014], ["O", 0.532, 0.9131, 0.7262], ["Zr", 0.8615, 0.5899, 0.2064], ["Al", 0.0712, 0.383, 0.115], ["O", 0.3401, 0.1439, 0.6503], ["O", 0.4943, 0.5882, 0.2651], ["O", 0.1697, 0.2611, 0.1572], ["Al", 0.5468, 0.0431, 0.1463], ["Al", 0.6139, 0.2067, 0.34], ["O", 0.604, 0.7839, 0.3267], ["Zr", 0.03, 0.2734, 0.661], ["O", 0.3415, 0.6803, 0.0935], ["N", 0.8827, 0.5421, 0.0096], ["Zr", 0.4833, 0.0332, 0.5894], ["O", 0.0403, 0.682, 0.1685], ["N", 0.4422, 0.3711, 0.7101], ["O", 0.939, 0.7016, 0.7927], ["O", 0.1559, 0.1856, 0.7818], ["Zr", 0.5847, 0.4439, 0.1885], ["Zr", 0.8207, 0.4402, 0.4576], ["O", 0.6804, 0.7445, 0.7816], ["O", 0.0973, 0.1434, 0.5368], ["O", 0.6427, 0.5242, 0.4993], ["O", 0.1468, 0.6218, 0.8076], ["O", 0.5031, 0.1429, 0.0064], ["Zr", 0.7202, 0.9084, 0.4031], ["Al", 0.1952, 0.7809, 0.8007], ["N", 0.3083, 0.9981, 0.4605], ["O", 0.6551, 0.9212, 0.107], ["O", 0.5708, 0.1536, 0.7273], ["O", 0.3752, 0.3961, 0.1551], ["O", 0.8979, 0.9692, 0.3993], ["Zr", 0.5276, 0.754, 0.1522], ["O", 0.3905, 0.4865, 0.4943], ["Al", 0.0139, 0.5822, 0.7008], ["Al", 0.6827, 0.8761, 0.6759], ["O", 0.1826, 0.5149, 0.3318], ["Zr", 0.5202, 0.6708, 0.4462], ["N", 0.3397, 0.3161, 0.9135], ["Zr", 0.2895, 0.0265, 0.2832], ["O", 0.7989, 0.9648, 0.7534], ["O", 0.3763, 0.5838, 0.8351], ["O", 0.99, 0.4393, 0.7739], ["O", 0.7754, 0.2554, 0.386], ["Zr", 0.0425, 0.6303, 0.9698], ["O", 0.1071, 0.918, 0.7663], ["O", 0.6725, 0.9985, 0.5608], ["Zr", 0.5399, 0.3555, 0.5595], ["O", 0.539, 0.1801, 0.4858], ["O", 0.952, 0.4139, 0.209], ["O", 0.9411, 0.9587, 0.1355], ["N", 0.2004, 0.8617, 0.2161], ["Zr", 0.7566, 0.1605, 0.6968], ["O", 0.9781, 0.3456, 0.4909], ["O", 0.5446, 0.4448, 0.0002], ["Al", 0.8046, 0.8777, 0.1176], ["O", 0.8801, 0.1488, 0.5752], ["O", 0.1605, 0.5026, 0.0486], ["Zr", 0.9316, 0.8829, 0.8464], ["O", 0.7176, 0.2667, 0.8822], ["O", 0.6328, 0.0443, 0.3058], ["O", 0.7293, 0.5103, 0.8201], ["Zr", 0.3321, 0.21, 0.064], ["O", 0.984, 0.2872, 0.0116], ["O", 0.8376, 0.7997, 0.9829], ["Zr", 0.9542, 0.1536, 0.4115], ["O", 0.2046, 0.3711, 0.6627]]}, "run_times": ["r²SCAN and HSE06 on the channel's crystal in our DFT code (4 atoms): 11 s on 16 vCPUs (Intel Xeon).", "melt, quench and vibrations of the glass with PET-MAD, 6 runs (110 atoms): 2,106 to 2,464 s each on 4 vCPUs (AMD EPYC).", "r²SCAN relaxation of the glass in our DFT code, 6 runs (110 atoms): 130 to 495 s each on 16 vCPUs (AMD EPYC, Intel Xeon).", "levels of the glass in our DFT code, once with HSE06 and twice with dielectric-dependent PBE0, 6 runs (110 atoms): 239 to 663 s each on 16 vCPUs (AMD EPYC, Intel Xeon).", "melt and quench of the insulator on the channel with PET-MAD, 10 runs (287 atoms): 683 to 1,564 s each on 16 vCPUs (AMD EPYC, Intel Xeon).", "r²SCAN relaxation of the stack in our DFT code, 10 runs (377 atoms): 298 to 596 s each on 16 vCPUs (AMD EPYC, Intel Xeon)."]}